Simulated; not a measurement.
{"formula": "La5AgPb3", "space_group": "P6_3/mcm", "property": "phonon-limited electrical resistivity", "method": {"name": "An attempt at harmonic phonons and their coupling to the electrons by linear response in r²SCAN, without spin–orbit coupling", "program": "dft", "known_error": "In our tests, several metals that have been made had an imaginary phonon in PBEsol, and of the 48 that didn't, three had one in r²SCAN."}, "notes": ["The run wasn't on the structure given, but on the one to which it relaxes again in r²SCAN without moments.", "The remaining notes are on the crystal's structure and ground state.", "r²SCAN can give a metal moments that are too large, or that the real one lacks, and can choose the wrong order."], "values": {"resistivity_300K_microohm_cm": null}, "structure": {"cell": {"a": 9.856, "c": 6.973}, "sites": [["La", "4d", "1/3", "2/3", 0], ["La", "6g", 0.2739, 0, 0.25], ["Ag", "2b", 0, 0, 0], ["Pb", "6g", 0.6232, 0, 0.25]], "relaxed_in": "r²SCAN", "starting_structure": "a calculated one from the Materials Project"}, "ground_state": {"method": "r²SCAN", "program": "dft", "energy_above_hull_meV_per_atom": 19, "magnetic_order": "ferromagnetic"}, "notes_on_the_results": {"notes": ["No value is given. The ground state has moments, which a run in PBEsol didn't keep, and this calculation is of the crystal without them.", "In r²SCAN it has an imaginary harmonic phonon, of 3.9i meV at Γ. The crystal may distort, or be held by its atoms' own motion, or the functional may be wrong. A mode this small can also come from too few k-points. In that phonon, Ag has 65% of the atoms' mean square displacement and La 32%. That displacement is 72% along c and 28% in the plane of a and b. Of the mean square motion between Ag and its nearest neighbours (La and Ag), 57% is along the bonds and the rest across them."]}, "run_times": {"this_property": ["r²SCAN single point, 2 runs (18 atoms): 28 s (36 k-points) and 54 s (175 k-points) on 4 vCPUs (Intel Xeon).", "r²SCAN relaxation (18 atoms, 96 k-points, 5 steps): 57 s on 16 vCPUs (Intel Xeon).", "r²SCAN DFPT electron–phonon coupling with its ground state, Boltzmann resistivity and Eliashberg equations, stopped early after an imaginary phonon (18 atoms, 4×4×4 k-mesh, 2×2×2 q-mesh): 5.4 min on 60 vCPUs (Intel Xeon).", "Together these used 5.7 vCPU-hours."]}}